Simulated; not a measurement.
{"formula": "MnRuP", "space_group": "Amm2", "property": "Bader charges", "method": {"name": "r²SCAN, with Bader's analysis of the density", "program": "our DFT code", "known_error": "In our tests on over 100 crystals, our DFT code's and VASP's mean charges of an element differed by 0.01 e in the median, and by about 0.3 e at most, in perchlorates, where our DFT code's match a calculation with all the electrons."}, "notes": ["Sites are numbered by element in the order of the structure's list, and are given only where an element's atoms differ by 0.05 e or more.", "A Bader charge is not an oxidation state: in a salt it's usually smaller, and in an alloy it also counts how the atoms share the space.", "Our own script averages the atoms' charges, and gives any maximum of the density on a bond between two like atoms of a non-metal or metalloid to those atoms.", "Electrons between the atoms, as in an electride, count as an atom's unless the density has a maximum there.", "The remaining notes are on the crystal's structure and ground state.", "r²SCAN can give a metal moments that are too large, or that the real one lacks, and can choose the wrong order.", "r²SCAN's large moments on Mn made several metals' volumes over 5% too large in our tests."], "caution": "The crystal's structure or ground state is in some doubt; see the notes after the results.", "values": {"mean_charges_e": {"Mn": 0.72, "Ru": -0.02, "P": -0.69}, "charges_of_unlike_sites_e": {"Mn1": 0.62, "Mn2": 0.77, "P1": -0.91, "P2": -0.59}, "mean_basin_volumes_Å3": {"Mn": 9.5, "Ru": 14.9, "P": 13.8}}, "structure": {"cell": {"a": 3.573, "b": 10.376, "c": 6.186}, "sites": [["Mn", "2a", 0, 0, 0], ["Mn", "4d", 0, 0.1268, 0.3833], ["Ru", "2b", 0.5, 0, 0.6312], ["Ru", "4e", 0.5, 0.224, 0.1055], ["P", "2b", 0.5, 0, 0.2397], ["P", "4d", 0, 0.1588, 0.7641]], "relaxed_in": "r²SCAN", "starting_structure": "a calculated one from the Open Quantum Materials Database"}, "ground_state": {"method": "r²SCAN", "program": "our DFT code", "energy_above_hull_meV_per_atom": 261, "magnetic_order": "antiferromagnetic"}, "notes_on_the_results": {"notes": ["The remaining notes are on the crystal's structure and ground state.", "The crystal's relaxation began in space group P-62m with 9 atoms in the primitive cell, and didn't keep that symmetry.", "The crystal lies 261 meV per atom above another structure of this formula, one built by analogy with a form of MnFeP, in space group Pnma.", "A non-collinear magnetic order, of which none was calculated, is likely to be lower."]}, "run_times": {"this_property": ["Our DFT code, r²SCAN single point with Bader charges (18 atoms, 392 k-points, spin-polarised): 72 s on 16 vCPUs (Intel Xeon)."]}}